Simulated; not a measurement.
{"formula": "K2Cu3P4O12F4", "space_group": "P2_1/c", "property": "electric field gradients and quadrupole couplings", "method": {"name": "r²SCAN+U (U = 3 eV on Cu)", "program": "dft", "known_error": "In our tests on 74 crystals, none a known magnet or with a U, 83 quadrupole couplings lay typically 10% from the measured ones, but small ones can be far off, and in four salts with nearly degenerate d orbitals Fe's Mössbauer splittings were mostly 1.6 to 3 times too large."}, "notes": ["The gradients are for atoms at rest. Vzz is the tensor's principal value of largest size. A coupling is the size of eQVzz/h, for the isotope's tabulated quadrupole moment Q (Stone, IAEA, INDC(NDS)-0833, 2021). A site's number counts its element's sites in the structure's order.", "The gradients are those of the magnetic state, whose order, uneven filling of the orbitals or slight distortion can give a site a gradient or an asymmetry that the structure's symmetry forbids. Where it makes a site's atoms differ, the largest is given. An NQR line leaves out the hyperfine field of that order, which would split it.", "The remaining notes are on the crystal's structure and ground state.", "In our tests on ten oxides and oxychlorides of divalent Cu, the gap in r²SCAN with a U missed measured ones by 0.4 eV on average, and was from 1.0 too narrow to 0.4 too wide.", "r²SCAN+U can choose the wrong magnetic order, or give one to a crystal that really has none."], "caution": "Some of these results are doubtful; see the notes after them.", "values": {"sites": {"K": {"Vzz_1e21_V_per_m2": 1.1, "asymmetry": 0.97, "isotope": "39K", "quadrupole_coupling_size_MHz": 1.6, "highest_NQR_line_MHz": 0.916}, "Cu1": {"Vzz_1e21_V_per_m2": -13.4, "asymmetry": 0.14, "Vzz_axis": "at 89° to its shortest bond (to O)", "isotope": "63Cu", "quadrupole_coupling_size_MHz": 71.0, "highest_NQR_line_MHz": 35.6}, "Cu2": {"Vzz_1e21_V_per_m2": 23.0, "asymmetry": 0.17, "Vzz_axis": "towards a neighbouring O", "isotope": "63Cu", "quadrupole_coupling_size_MHz": 122, "highest_NQR_line_MHz": 61.5}, "P1": {"Vzz_1e21_V_per_m2": 6.88, "asymmetry": 0.26}, "P2": {"Vzz_1e21_V_per_m2": 8.19, "asymmetry": 0.18}, "O1": {"Vzz_1e21_V_per_m2": 9.5, "asymmetry": 0.45, "isotope": "17O", "quadrupole_coupling_size_MHz": 5.88, "highest_NQR_line_MHz": 1.7}, "O2": {"Vzz_1e21_V_per_m2": 8.49, "asymmetry": 0.74, "isotope": "17O", "quadrupole_coupling_size_MHz": 5.25, "highest_NQR_line_MHz": 1.45}, "O3": {"Vzz_1e21_V_per_m2": 9.06, "asymmetry": 0.62, "isotope": "17O", "quadrupole_coupling_size_MHz": 5.61, "highest_NQR_line_MHz": 1.58}, "O4": {"Vzz_1e21_V_per_m2": 8.47, "asymmetry": 0.57, "isotope": "17O", "quadrupole_coupling_size_MHz": 5.24, "highest_NQR_line_MHz": 1.49}, "O5": {"Vzz_1e21_V_per_m2": 8.23, "asymmetry": 0.65, "isotope": "17O", "quadrupole_coupling_size_MHz": 5.1, "highest_NQR_line_MHz": 1.43}, "O6": {"Vzz_1e21_V_per_m2": 9.62, "asymmetry": 0.53, "isotope": "17O", "quadrupole_coupling_size_MHz": 5.96, "highest_NQR_line_MHz": 1.7}, "F1": {"Vzz_1e21_V_per_m2": 16.6, "asymmetry": 0.02}, "F2": {"Vzz_1e21_V_per_m2": 16.8, "asymmetry": 0.07}}}, "structure": {"cell": {"a": 11.337, "b": 5.119, "c": 13.83, "beta": 127.21}, "sites": [["K", "4e", 0.3096, 0.0241, 0.9712], ["Cu", "2a", 0, 0, 0], ["Cu", "4e", 0.2831, 0.5117, 0.1742], ["P", "4e", 0.0253, 0.5043, 0.8893], ["P", "4e", 0.4318, 0.0137, 0.3147], ["O", "4e", 0.0712, 0.7155, 0.4313], ["O", "4e", 0.1023, 0.1871, 0.497], ["O", "4e", 0.1374, 0.5493, 0.2042], ["O", "4e", 0.3192, 0.5961, 0.6889], ["O", "4e", 0.4085, 0.2026, 0.829], ["O", "4e", 0.4073, 0.0564, 0.6261], ["F", "4e", 0.0976, 0.0569, 0.3248], ["F", "4e", 0.4046, 0.641, 0.8994]], "relaxed_in": "r²SCAN+U (U = 3 eV on Cu)", "starting_structure": "a measured one from the Crystallography Open Database"}, "ground_state": {"method": "r²SCAN+U", "program": "dft", "energy_above_hull_meV_per_atom": 0, "magnetic_order": "ferrimagnetic", "kind_of_order_is_decided_in_this_method": false}, "notes_on_the_results": {"notes": ["By Löwdin's projections, Cu1's d orbitals hold 9.23 electrons, and dxy + dx²−y² − (dxz + dyz)/2 − dz² is −0.69, with z along the axis of Vzz; Cu2's d orbitals hold 9.21 electrons, and dxy + dx²−y² − (dxz + dyz)/2 − dz² is +0.73, with z along the axis of Vzz. These counts move charge from anions to cations, so they compare only between sites with like neighbours, and to about 0.03 electron. A positive imbalance makes Vzz more positive, but uneven p orbitals, which aren't counted, often outweigh it.", "Where the asymmetry is near 1, Vzz's sign and axis say little.", "The remaining notes are on the crystal's structure and ground state.", "The magnetic order is undecided, since the lowest states are too close to rank with confidence.", "The gap depends on the order: in r²SCAN+U and on the same k-points, another state, with opposed spins and no net moment, has a gap that is 0.19 eV wider.", "The electrons with a U may settle in several states, and this is the lowest that a search found in this cell."]}, "run_times": {"this_property": ["r²SCAN+U single point with electric field gradients (50 atoms, 72 k-points, spin-polarised): 1.8 min on 16 vCPUs (AMD EPYC).", "r²SCAN+U single point (50 atoms, 72 k-points, spin-polarised): 3.0 min on 16 vCPUs (AMD EPYC).", "Together these used 78 vCPU-minutes."]}}